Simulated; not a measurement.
{"formula": "AlN", "space_group": "P6_3mc", "property": "point defect", "of": {"defect": "Si on Al's site"}, "method": {"name": "r²SCAN supercell at one k-point, searched from several starting structures in PBEsol, corrected for its size, and set against HSE06's band edges, with the energies of the states that are stable or nearly so from a larger supercell of 156 atoms", "program": "VASP 6.6.1, with our DFT code for the band edges and the permittivity, and pydefect 0.10.1 for the correction", "known_error": "Twenty donors' levels were 0.15 eV from measured ones on average, but the seven deeper than 0.1 eV were 0.4 off and the worst 1.4; formation energies were 0.5 eV off for Schottky and Frenkel pairs, nearly all in halides, and a like calculation of neutral oxygen vacancies was 0.8 eV off; those tests had no larger supercell."}, "notes": ["Charges from +1 to −3 were calculated, in a supercell of 64 atoms whose images lie 9.6 Å apart. There, at one mean-value k-point, away from Γ, VASP relaxed 18 defect structures with PBEsol, and then, with r²SCAN, the best at each charge that the defect held. A relaxation stops, often at its first step in the second functional, once it is predicted to gain under 4 meV more in the first or 8 meV in the second, and that gain is counted. One that runs out of steps may have up to 50 meV left. The size correction (after Kumagai and Oba) uses a static permittivity of 7.7 to 9.1 by axis.", "The remaining notes are on the crystal's structure and ground state.", "The gap in r²SCAN is typically 20 to 30% too narrow, by our tests."], "caution": "Some of these results are doubtful; see the notes after them.", "structure": {"cell": {"a": 3.107, "c": 4.979}, "sites": [["Al", "2b", "1/3", "2/3", 0], ["N", "2b", "1/3", "2/3", 0.3816]], "relaxed_in": "r²SCAN", "starting_structure": "a measured one from the Crystallography Open Database"}, "values": {"host_band_gap_eV": 5.6, "stable_charges": [1, 0], "further_charges_may_be_stable": true, "transition_levels": [{"charges": "+1/0", "above_valence_band_eV": null, "below_conduction_band_eV": null}], "formation_energy_with_fermi_level_at_valence_band_top_eV": {"+1": -3.08, "0": null, "-1": 8.36}, "formation_energy_with_fermi_level_in_mid_gap_eV": -0.29, "growth_for_these_energies": {"favours_the_defect": "most", "chemical_potentials_from_elements_at_0_K_eV": {"Si": 0.0, "Al": -1.02}, "in_equilibrium_with": ["elemental Si", "solid Si₃N₄ from the Materials Project"]}}, "ground_state": {"method": "r²SCAN", "program": "our DFT code", "energy_above_hull_meV_per_atom": 0, "magnetic_order": "none"}, "notes_on_the_results": {"notes": ["Aligned by the mean electrostatic potential, HSE06's valence-band top lies 0.67 eV below r²SCAN's, and its conduction-band bottom 0.02 eV above r²SCAN's, whose gap is 4.91 eV with the supercell's settings. Unless it is said below, a deep level stays put while those edges move, so its depth changes by that edge's shift.", "With r²SCAN, VASP also relaxed the states that are stable or nearly so in a larger supercell, of 156 atoms whose images lie 12.3 Å apart, and corrected them likewise. That changed their energies by −0.01 eV at +1 and +0.17 eV at −1. The results include those changes, while the structures and any other state's energy are the first cell's. Counting from the valence-band top, the first cell alone gave (+1/0) not settled.", "The level (+1/0) isn't settled: at a charge of 0, the search for a trapped electron found only one that has at most a quarter of its orbital on any one atom, and whose depth this method can't give. Such a carrier can still be a small polaron that one atom shares with its neighbours. By r²SCAN or r²SCAN+rVV10, with the self-interaction taken out, most that we examined had over two thirds of their orbital on seven atoms. It isn't known whether the defect can turn negative.", "At a charge of +1, it has 4 N at 1.78 Å, where Al had 4 N at 1.89 Å.", "At a charge of −1 it or the atoms near it can rearrange, but the best such structure that was found misses being stable by 0.31 eV where it comes nearest: it has 3 N at 1.87 Å, where Al had 4 N at 1.89 Å, and one N atom has moved 0.9 Å away from the defect's site.", "These further numbers aren't settled. A state at a charge of 0 isn't counted, since a carrier might trap itself more deeply. If it is counted, then by r²SCAN's own states, at +1, 0, −1, −2 and −3, (+1/0) lies 0.11 eV inside the conduction band. At a charge of 0 the search for a trapped electron found one that is bound by 0.34 eV, but only 19% of it lies on its leading atom. The distortion that traps the electron costs 1.80 eV, so that its light would peak at 3.46 eV.", "These numbers aren't settled, and are only for information. With the Fermi level at the valence-band top, the formation energy came out at 2.45 eV or less at a charge of 0. A bound isn't a run's energy, but that of the next charge with a weakly bound carrier added.", "With the Fermi level at the valence-band top, the formation energy is 14.36 eV at a charge of −2 and 20.70 eV at −3. By these runs those charges are never stable, and in a larger cell the defect may not keep them.", "N₂ is taken as no richer than at 1000 K and 1 bar, and all else is at 0 K. With the Fermi level less than 3.08 eV above the valence-band top its energy is below zero, so it would form until it had pushed the Fermi level back.", "Only the nearest neighbours are listed, so longer bonds may be left out. HSE06 often makes so wide a gap too narrow, by a few tenths of an eV or, in the widest, by over 2 eV, so levels may lie further from one edge or both than is given, and one just inside the true gap may be missed. The edges' error also passes into the formation energies of charged states, and of those with a shallow or localised carrier.", "The remaining notes are on the crystal's structure and ground state.", "Only estimates put some other structures of this formula higher, so one may still be lower. They rest partly on a stored DFT result in our DFT code's r²SCAN, and partly on structures that a learned potential relaxed, and DFT didn't."]}, "run_times": {"this_property": ["Our DFT code, r²SCAN single point (4 atoms, 320 k-points): 4 s on 4 vCPUs (AMD EPYC).", "Our DFT code, HSE06 single point (4 atoms, 144 k-points): 3 s on 16 vCPUs (AMD EPYC).", "Our DFT code, r²SCAN single point with band energies (4 atoms, 600 k-points, bands at 4 k-points): 4 s on 4 vCPUs (AMD EPYC).", "Our DFT code, r²SCAN DFPT Γ-point phonons, permittivity and Born charges with their ground state (4 atoms, 320 k-points, 320-point k-mesh for the density and further k-points of its own for the field's response): 8 s on 4 vCPUs (Intel Xeon).", "pydefect, finite-size charge corrections, 24 runs: 2 s each on 4 vCPUs, summing to 48 s.", "Its runs, timed or not, include those on the perfect crystal, and any on an element, but not those behind its hull of competing phases."]}}